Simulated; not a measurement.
{"formula": "YIn3Se4", "space_group": "R-3m", "property": "band gap under pressure", "method": {"name": "r²SCAN+rVV10, from cells of slightly less and more volume with the shape and atoms relaxed, at 0 K", "program": "dft", "known_error": "In our tests of r²SCAN on nine mostly stiff crystals without moments, the gap's dE/d ln V was on average 1.0 eV from the measured one and its dE/dP 7 meV per GPa, though a soft crystal's error per GPa can be many times that."}, "caution": "Some of these results are doubtful; see the notes after them.", "structure": {"cell": {"a": 4.064, "c": 45.291}, "sites": [["Y", "3a", 0, 0, 0], ["In", "3b", 0, 0, 0.5], ["In", "6c", 0, 0, 0.2483], ["Se", "6c", 0, 0, 0.1329], ["Se", "6c", 0, 0, 0.3694]], "relaxed_in": "r²SCAN+rVV10", "starting_structure": "a calculated one from the Alexandria database"}, "values": {"gap_slope_with_pressure_meV_per_GPa": -109, "gap_slope_with_log_volume_eV": 4.91, "least_direct_gap_slope_with_log_volume_eV": -0.2, "hydrostatic_bulk_modulus_GPa": 44.9}, "ground_state": {"method": "r²SCAN+rVV10", "program": "dft", "energy_above_hull_meV_per_atom": 69, "band_gap_eV": 0.15, "magnetic_order": "none"}, "notes_on_the_results": {"notes": ["With 1% less and more volume (steps of 0.01 in ln V), and the shape and atoms relaxed, the pressure changes by +0.46 and −0.44 GPa, which is a bulk modulus of 44.9 GPa. Each 1% of volume changes a by 0.32% and c by 0.37%.", "The r²SCAN+rVV10 gap changes by −50 meV when squeezed and by +48 meV when stretched, so dE/d ln V is 4.91 eV and dE/dP is −109.3 meV per GPa.", "The least direct gap changes by +2 meV when squeezed and by −2 meV when stretched, so its dE/d ln V is −0.20 eV and its dE/dP is 4.4 meV per GPa.", "A slope of under 1 eV in the volume is within the method's error, so even its sign is unsure.", "The remaining notes are on the crystal's structure and ground state.", "In r²SCAN+rVV10, a gap as narrow as this crystal's is often half the real one, or less."]}, "run_times": {"this_property": ["r²SCAN+rVV10 relaxation in a fixed cell, 5 runs (8 atoms, 196 k-points): from 4 s (1 step) to 9 s (4 steps) on 16 vCPUs, summing to 35 s.", "r²SCAN+rVV10 single point with band energies, 3 runs (8 atoms, 128 k-points, bands at 90 k-points): 6 to 11 s each on 16 vCPUs, summing to 28 s.", "Together these used 17 vCPU-minutes."]}}